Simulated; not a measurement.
{"formula": "CuMnO2", "space_group": "C2/m", "property": "relaxed structure and ground state", "method": {"name": "r²SCAN+D4", "program": "dft", "in_general": "The crystal is relaxed with density functional theory in a plane-wave PAW code, using r²SCAN+D4, with spin. That is r²SCAN, a meta-GGA functional, with the D4 correction for dispersion forces. DFT starts from a learned potential's guess (PET-MAD or PET-OMat) where that lies near the starting structure, and from the starting structure too where the guess goes far. A few collinear magnetic orders are tried wherever a moment survives, and the relaxation keeps the starting symmetry unless such an order lowers it. All this is at 0 K, for perfectly ordered crystals, without zero-point energy, spin–orbit coupling or a Hubbard U. D4 adds an attraction between pairs of atoms, whose strength goes by their elements, their numbers of neighbours and their estimated charges, and a term for triples. For many elements the pairs' strength can change abruptly with the number of neighbours, which put steps of up to 40 meV per atom in the energies of their measured crystals as we scaled the cells. Such steps turned up with Be, Na, Mg, K, Ca, Cr, Mn, Fe, Co, Ni, Rb, Sr, Tc, Ru, Pd, In, Sn, Cs, Ba, Eu, Re, Os, Tl and Pb, though seldom with some of them. Smaller ones, of up to about 7 meV per atom, also turned up with some of the other elements, most often Mo and W.", "caveats": ["r²SCAN binds monovalent Cu in oxides too weakly against divalent Cu and the metal, by about 0.1 eV for each Cu atom in our test against measurement. So it makes Cu₂O unstable against CuO and Cu, though the real one is stable."]}, "notes": ["r²SCAN binds monovalent Cu in oxides too weakly against divalent Cu and the metal, by about 0.1 eV for each Cu atom in our test against measurement. So it makes Cu₂O unstable against CuO and Cu, though the real one is stable.", "The dispersion term of r²SCAN+D4 can change abruptly with an atom's number of neighbours. As we scaled measured crystals' cells, this put steps of up to 36 meV per atom in the energies of some with Mn. We didn't check this crystal or its elements' references for such a step. One could make its cell and energy wrong."], "structure": {"cell": {"a": 5.595, "b": 2.871, "c": 5.863, "beta": 103.97}, "sites": [["Cu", "2a", 0, 0, 0], ["Mn", "2d", 0, 0.5, 0.5], ["O", "4i", 0.0914, 0, 0.3198]], "relaxed_in": "r²SCAN+D4", "starting_structure": "a calculated one from the Materials Project", "before_relaxation": {"space_group": "C2/m", "cell": {"a": 5.575, "b": 2.893, "c": 5.875, "beta": 103.97}, "sites": [["Cu", "2a", 0, 0, 0], ["Mn", "2d", 0, 0.5, 0.5], ["O", "4i", 0.095, 0, 0.32]]}}, "values": {"volume_Å3_per_atom": 11.42, "density_g_per_cm3": 5.47, "formation_energy_eV_per_atom": -1.556, "band_gap_eV": 0.91, "least_direct_gap_eV": 1.14, "magnetic_order": "antiferromagnetic", "net_spin_moment_μB_per_formula_unit": 0.0, "largest_atomic_spin_moment_μB": 3.26}, "notes_on_the_results": {"notes": ["Relaxed CuMnO₂: space group C2/m, 4 atoms in the primitive cell, 11.42 Å³ per atom, 5.47 g/cm³", "Neighbours: Cu has 2 O at 1.82 Å (180° apart) and 2 Cu at 2.87 Å. Mn has 6 O (4 at 1.92 and 2 at 2.27 Å) [MnO₆ octahedron, uneven bonds, angles 83 to 97°]. O has 1 Cu at 1.82 Å and 3 Mn (2 at 1.92 and 1 at 2.27 Å). The shortest Mn–Mn distance is 2.87 Å and Cu–Mn 3.26 Å.", "Formation energy: −1.556 eV per atom, from fcc Cu (space group Fm-3m), antiferromagnetic δ-Mn (space group Im-3m, not its usual form) and O₂ molecules.", "Magnetism: antiferromagnetic, with no net moment. Spins are opposed in all of the Mn–Mn pairs at 2.87 Å and in half at 3.14 Å. The spins form alternating (110) layers, 2.5 Å apart. The moments within atomic spheres, whose radii are about 0.4 of each atom's shortest bond and so grow with it, are Mn ±3.26, O ±0.04 μB.", "This is the lowest state found from nine collinear starts. On the structure relaxed from parallel spins, rougher runs with fewer k-points give the states these energies in meV per Mn, by the share of Mn–Mn pairs that are opposed: this order (all at 2.89 Å, half at 3.14 Å, all at 5.58 Å and none at 5.86 Å), −48; all at 2.89 Å, half at 3.14 Å, all at 5.58 Å and all at 5.86 Å, −48; all at 2.89 Å, half at 3.14 Å, none at 5.58 Å and none at 5.86 Å, −46; all at 2.89 Å, half at 3.14 Å, none at 5.58 Å and all at 5.86 Å, −44; parallel, 0. With each relaxed and with the full k-points, this state lies 50 meV per Mn below parallel spins. The list leaves out further states, from −4.2 up.", "This order strains the crystal by up to 0.3%, which is averaged out in the structure above.", "Band gap (r²SCAN+D4): 0.91 eV, indirect. The least direct gap is 1.14 eV. That is in the zone of the magnetic cell, which is twice as large as the crystal's primitive cell and folds its bands."]}, "run_times": {"this_calculation": ["r²SCAN+D4 single point, 16 runs (spin-polarised): from 5 s (4 atoms, 288 k-points, light settings) to 12 s (4 atoms, 960 k-points) on 4 vCPUs (AMD EPYC), summing to 2.1 min.", "r²SCAN+D4 single point, 2 runs (spin-polarised): 8 s (16 atoms, 100 k-points, light settings) and 9 s (8 atoms, 420 k-points) on 16 vCPUs (AMD EPYC).", "r²SCAN+D4 relaxation (4 atoms, 384 k-points, spin-polarised, 7 steps): 13 s on 4 vCPUs (AMD EPYC).", "r²SCAN+D4 relaxation (8 atoms, 216 k-points, spin-polarised, 8 steps): 12 s on 16 vCPUs (AMD EPYC).", "r²SCAN+D4 single point with band energies, 3 runs (8 atoms, 420 k-points, spin-polarised): from 12 s (bands at 68 k-points) to 15 s (bands at 730 k-points) on 16 vCPUs, summing to 41 s.", "Together these used 28 vCPU-minutes."]}}